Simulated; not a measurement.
{"material": "amorphous SiO₂/largely crystalline HfO₂ with an oxide layer of Pb", "family": "dipole layers between amorphous silica and largely crystalline hafnia", "design": {"dopant": "Pb", "codopant": null, "share": 50}, "added_cations_1e14_per_cm2": {"Pb": 7.26}, "method": "Learned potentials made this structure. NEP89 quenched the two films, and PET-MAD relaxed them, and then, with every mass set to 25 u, melted the middle of the stack at 5000 K, held it at 3200 K for 4.5 ps, cooled it to 1400 K in 9 ps and then to 100 K, and relaxed it. r²SCAN at 500 eV (PAW, Γ point, dipole correction) then relaxed it for up to 12 steps, towards 0.12 eV/Å. Atoms tagged 0 stayed where the potentials put them, and those tagged 2 moved as one body. The undoped stacks' and crystalline oxides' values were calculated beforehand in the DFT code, with the same PAW files. A threshold shift is the vacuum step of a blank, which is the same stack with a layer of HfO₂, less this stack's.", "check_against_measurements": "This method missed its check: for six elements, differences between mean shifts were 0.32 V off, where 0.25 was allowed and predicting no change gives 0.44. That supports a large change's direction, and not its size. The other quantities are unchecked. No measured shift was compared for Pb.", "limits": "There is no silicon channel, gate metal or fixed charge, and the layer was put at the interface by hand. The potentials have no explicit long-range electrostatics. PET-MAD's energies favour large dipoles more than r²SCAN's do, so it probably exaggerates differences between layers. The slab's free faces can set its gap. The melt's height is fixed by an assumed volume for each oxide, which the added thickness mostly repeats.", "note": "This is one small glass. Its step scatters from glass to glass by 0.6 to 1.2 V, depending on the layer, so only the mean of many is a prediction. A state's shares are as the DFT code divides it among the atoms, and another division would give other shares.", "zero_of_the_shifts": "The blank only adds HfO₂ to HfO₂, which should shift nothing, yet its vacuum step lies 0.26 ± 0.05 V from that of the stack with no layer, for an unknown cause. So the zero of these shifts is unsure by about that much, and those from the blank were mostly more negative than the measured ones.", "threshold_shift_of_all_cells_V": {"mean": -0.876, "standard_error": 0.071, "cells": 128, "mean_from_the_stack_with_no_layer": -0.611}, "r2SCAN": {"vacuum_step_hafnia_less_silica_eV": 0.396, "slab_gap_eV": 2.849, "highest_filled_state_shares": {"O": 0.78, "Si": 0.0, "Hf": 0.04, "Pb": 0.18}, "lowest_empty_state_shares": {"O": 0.38, "Si": 0.03, "Hf": 0.02, "Pb": 0.57}, "threshold_shift_V": -1.567, "largest_force_left_eV_per_angstrom": 0.105, "dopants": {"Pb": {"effective_coordination_number": 3.39, "oxygen_bond_angstrom": 2.297, "share_of_its_oxygens_on_Si": 0.29, "share_of_its_oxygens_on_Hf": 0.71}}, "Si_O_Si_bridges": 45, "oxygens_on_one_Si": 6, "O_O_bonds": 0}, "structure_from_the_learned_potentials": {"cell_angstrom": [10.5, 10.5, 30.0], "elements": "O O O O O Si Si O O O O O O O Si O O Si O O O Si Si Si Si O O Si O O O Si O Si O O O O O O O Si O O O Si O Si O O Si Si O O Si O Si O O Si Si O O O Si O Si O O Si O Si Hf Hf Hf Hf Hf O O O O Hf O O Hf O Hf Hf Hf O O O O Hf O Hf O O O O O O O O O O O O O O O Hf Hf O Hf O Hf O O O Hf O Hf O O O O Hf O Hf O Hf Hf Hf O O O O O O O O O Hf O Pb O Pb O Pb Pb O O Pb Pb O Pb O Pb O", "tags": "1110111100111110000111101000101100000110110110000100000100101100011000012121212121222121221112221112222122112112122122121111221111112122122122111111111111111111", "positions_angstrom": [[6.259, 6.711, 17.269], [3.659, 1.75, 14.287], [2.16, 4.679, 10.292], [6.349, 4.383, 5.972], [7.085, 8.966, 9.512], [4.197, 7.826, 13.504], [1.778, 3.719, 11.56], [6.019, 5.208, 11.755], [3.03, 7.819, 6.324], [0.044, 4.913, 8.702], [10.374, 0.232, 10.225], [8.025, 3.678, 12.288], [8.349, 9.988, 11.703], [7.558, 7.436, 11.638], [2.717, 1.315, 10.142], [4.617, 9.996, 6.492], [5.6, 1.878, 5.978], [1.66, 4.864, 8.759], [2.139, 3.711, 7.726], [3.337, 9.21, 13.269], [0.34, 9.814, 12.729], [6.477, 3.666, 11.765], [2.524, 9.757, 9.046], [7.954, 4.515, 6.236], [6.13, 6.721, 11.259], [3.749, 8.804, 8.673], [10.024, 2.492, 7.658], [2.183, 3.877, 6.105], [6.436, 2.98, 10.279], [4.959, 3.397, 8.051], [1.666, 2.204, 10.948], [9.427, 3.141, 11.683], [3.728, 3.622, 5.675], [8.817, 10.15, 6.372], [9.662, 0.844, 5.64], [1.021, 2.878, 5.51], [1.15, 9.013, 8.671], [5.483, 2.954, 12.815], [6.146, 6.636, 9.614], [2.187, 6.271, 8.163], [0.252, 4.041, 12.073], [4.102, 3.153, 13.689], [5.723, 0.973, 8.451], [9.53, 8.335, 10.05], [2.483, 0.831, 8.57], [6.803, 7.678, 8.523], [1.872, 5.429, 5.697], [10.202, 9.527, 9.155], [5.679, 7.827, 7.354], [4.358, 4.26, 14.872], [5.149, 3.364, 6.424], [10.038, 2.383, 6.03], [9.385, 9.998, 7.873], [8.171, 4.303, 7.851], [5.798, 0.552, 6.869], [4.119, 2.07, 10.239], [9.48, 3.697, 8.6], [8.848, 3.365, 5.49], [9.664, 1.678, 12.312], [4.233, 8.568, 7.159], [8.095, 8.696, 10.777], [9.245, 3.119, 10.074], [7.244, 10.468, 6.489], [8.555, 5.945, 5.719], [9.135, 7.288, 6.439], [2.887, 3.786, 12.716], [5.36, 2.36, 9.235], [8.223, 7.359, 7.798], [0.26, 7.228, 6.616], [1.817, 6.752, 6.652], [8.934, 8.699, 5.637], [9.854, 0.163, 11.8], [0.894, 1.32, 24.074], [4.916, 4.662, 20.423], [3.489, 3.07, 22.989], [10.354, 8.315, 20.347], [8.737, 6.57, 22.966], [6.305, 9.588, 17.479], [2.372, 4.818, 22.693], [6.184, 10.207, 20.628], [7.617, 4.82, 22.681], [4.83, 8.185, 16.821], [4.86, 3.074, 24.462], [7.302, 10.064, 24.499], [6.154, 1.318, 24.085], [6.404, 1.432, 18.787], [3.49, 6.571, 22.986], [7.637, 3.116, 19.223], [8.735, 10.069, 22.965], [2.046, 3.067, 24.51], [9.046, 6.621, 20.674], [4.003, 6.603, 20.783], [3.663, 10.077, 20.825], [6.154, 4.819, 24.082], [10.104, 3.069, 24.441], [0.898, 4.817, 24.076], [3.633, 9.849, 16.482], [6.758, 7.987, 19.658], [2.989, 6.726, 13.597], [4.899, 1.326, 22.504], [4.899, 8.32, 22.502], [7.303, 6.57, 24.497], [2.045, 6.57, 24.503], [3.786, 1.111, 18.716], [7.618, 8.319, 22.678], [10.146, 1.323, 22.484], [6.196, 3.012, 20.66], [8.987, 3.051, 20.85], [10.147, 8.324, 22.486], [9.078, 4.703, 18.897], [3.705, 3.017, 20.866], [6.156, 8.317, 24.081], [7.801, 6.546, 18.692], [7.302, 3.071, 24.499], [0.898, 8.321, 24.073], [3.889, 8.382, 18.812], [3.487, 10.073, 22.985], [4.858, 10.073, 24.457], [9.033, 8.55, 18.645], [2.043, 10.07, 24.506], [2.402, 10.061, 19.09], [1.165, 6.634, 20.558], [4.99, 1.386, 20.366], [8.961, 10.0, 20.805], [10.105, 6.571, 24.44], [4.858, 6.571, 24.462], [0.928, 3.086, 20.13], [5.047, 8.461, 20.471], [1.238, 8.333, 18.59], [2.568, 6.547, 18.912], [1.058, 0.92, 18.538], [10.493, 4.904, 20.324], [8.735, 3.07, 22.966], [10.343, 1.297, 20.253], [2.371, 1.322, 22.691], [10.146, 4.818, 22.488], [9.03, 6.455, 16.906], [2.373, 8.323, 22.692], [4.897, 4.824, 22.503], [1.023, 10.018, 20.605], [10.102, 10.075, 24.439], [7.618, 1.319, 22.688], [2.691, 10.212, 10.635], [7.545, 10.107, 19.146], [1.065, 5.273, 18.42], [5.267, 1.036, 16.785], [5.127, 7.844, 14.817], [2.273, 3.02, 18.305], [7.481, 3.679, 17.163], [9.752, 4.368, 16.823], [6.573, 5.147, 15.675], [3.206, 6.836, 16.882], [4.985, 7.554, 12.056], [2.308, 0.107, 14.784], [1.716, 8.251, 11.953], [6.64, 5.118, 19.506], [2.47, 5.446, 15.296], [8.844, 1.302, 18.901], [10.237, 8.324, 16.814], [3.731, 4.872, 18.848]]}, "structure_after_r2SCAN": {"cell_angstrom": [10.5, 10.5, 30.0], "elements": "O O O O O Si Si O O O O O O O Si O O Si O O O Si Si Si Si O O Si O O O Si O Si O O O O O O O Si O O O Si O Si O O Si Si O O Si O Si O O Si Si O O O Si O Si O O Si O Si Hf Hf Hf Hf Hf O O O O Hf O O Hf O Hf Hf Hf O O O O Hf O Hf O O O O O O O O O O O O O O O Hf Hf O Hf O Hf O O O Hf O Hf O O O O Hf O Hf O Hf Hf Hf O O O O O O O O O Hf O Pb O Pb O Pb Pb O O Pb Pb O Pb O Pb O", "tags": "1110111100111110000111101000101100000110110110000100000100101100011000012121212121222121221112221112222122112112122122121111221111112122122122111111111111111111", "positions_angstrom": [[6.392, 6.522, 16.879], [3.655, 1.594, 14.101], [2.17, 4.703, 10.281], [6.349, 4.383, 5.972], [7.042, 8.961, 9.511], [4.158, 7.757, 13.266], [1.783, 3.698, 11.508], [6.03, 5.175, 11.727], [3.03, 7.819, 6.324], [0.044, 4.913, 8.702], [10.358, 0.224, 10.226], [8.046, 3.661, 12.266], [8.316, 9.988, 11.684], [7.533, 7.413, 11.602], [2.712, 1.325, 10.086], [4.617, 9.996, 6.492], [5.6, 1.878, 5.978], [1.66, 4.864, 8.759], [2.139, 3.711, 7.726], [3.265, 9.128, 13.124], [0.29, 9.743, 12.71], [6.5, 3.637, 11.738], [2.525, 9.758, 9.044], [7.954, 4.515, 6.236], [6.126, 6.673, 11.18], [3.749, 8.804, 8.673], [10.024, 2.492, 7.658], [2.183, 3.877, 6.105], [6.466, 2.966, 10.243], [4.959, 3.397, 8.051], [1.619, 2.229, 10.807], [9.445, 3.114, 11.67], [3.728, 3.622, 5.675], [8.817, 10.15, 6.372], [9.662, 0.844, 5.64], [1.021, 2.878, 5.51], [1.15, 9.013, 8.671], [5.518, 2.863, 12.739], [6.214, 6.552, 9.545], [2.187, 6.271, 8.163], [0.266, 4.022, 12.044], [4.115, 3.019, 13.593], [5.723, 0.973, 8.451], [9.497, 8.339, 10.029], [2.503, 0.817, 8.517], [6.803, 7.678, 8.523], [1.872, 5.429, 5.697], [10.202, 9.527, 9.155], [5.679, 7.827, 7.354], [4.354, 4.114, 14.768], [5.149, 3.364, 6.424], [10.038, 2.383, 6.03], [9.385, 9.998, 7.873], [8.171, 4.303, 7.851], [5.798, 0.552, 6.869], [4.106, 2.086, 10.212], [9.48, 3.697, 8.6], [8.848, 3.365, 5.49], [9.682, 1.655, 12.306], [4.233, 8.568, 7.159], [8.064, 8.691, 10.77], [9.253, 3.1, 10.062], [7.244, 10.468, 6.489], [8.555, 5.945, 5.719], [9.135, 7.288, 6.439], [2.919, 3.682, 12.62], [5.363, 2.359, 9.232], [8.223, 7.359, 7.798], [0.26, 7.228, 6.616], [1.817, 6.752, 6.652], [8.934, 8.699, 5.637], [9.834, 0.132, 11.801], [1.097, 1.1, 23.616], [5.108, 4.445, 19.977], [3.692, 2.851, 22.531], [10.581, 8.116, 19.893], [8.94, 6.351, 22.508], [6.465, 9.395, 17.041], [2.576, 4.599, 22.235], [6.404, 10.004, 20.178], [7.82, 4.602, 22.223], [5.004, 7.997, 16.486], [5.063, 2.855, 24.004], [7.505, 9.845, 24.041], [6.357, 1.099, 23.627], [6.603, 1.218, 18.34], [3.693, 6.352, 22.528], [7.83, 2.896, 18.792], [8.938, 9.85, 22.507], [2.249, 2.848, 24.052], [9.246, 6.399, 20.174], [4.206, 6.38, 20.34], [3.88, 9.869, 20.353], [6.357, 4.6, 23.624], [10.307, 2.85, 23.983], [1.102, 4.598, 23.618], [3.649, 9.661, 16.317], [6.981, 7.796, 19.213], [2.966, 6.641, 13.343], [5.102, 1.107, 22.046], [5.102, 8.101, 22.044], [7.506, 6.351, 24.039], [2.248, 6.351, 24.045], [3.976, 0.977, 18.284], [7.822, 8.1, 22.22], [10.349, 1.104, 22.026], [6.404, 2.801, 20.221], [9.204, 2.836, 20.385], [10.35, 8.104, 22.028], [9.274, 4.455, 18.426], [3.914, 2.806, 20.417], [6.359, 8.098, 23.623], [8.009, 6.327, 18.28], [7.505, 2.852, 24.041], [1.101, 8.102, 23.615], [4.096, 8.138, 18.422], [3.69, 9.854, 22.527], [5.061, 9.854, 23.999], [9.251, 8.337, 18.166], [2.247, 9.851, 24.048], [2.64, 9.859, 18.578], [1.365, 6.414, 20.156], [5.19, 1.181, 19.932], [9.174, 9.781, 20.335], [10.308, 6.352, 23.982], [5.061, 6.352, 24.004], [1.147, 2.866, 19.651], [5.274, 8.261, 20.046], [1.442, 8.1, 18.158], [2.764, 6.334, 18.548], [1.257, 0.687, 18.04], [10.689, 4.678, 19.86], [8.938, 2.851, 22.508], [10.562, 1.075, 19.782], [2.574, 1.103, 22.233], [10.35, 4.599, 22.03], [9.142, 6.206, 16.452], [2.576, 8.104, 22.234], [5.1, 4.605, 22.045], [1.243, 9.811, 20.124], [10.305, 9.856, 23.981], [7.821, 1.1, 22.23], [2.686, 10.243, 10.613], [7.766, 9.893, 18.706], [1.242, 5.1, 17.978], [5.462, 0.858, 16.388], [5.196, 7.756, 14.476], [2.45, 2.821, 17.809], [7.622, 3.452, 16.724], [9.847, 4.096, 16.336], [6.652, 4.947, 15.328], [3.364, 6.662, 16.513], [4.909, 7.529, 11.791], [2.284, 0.005, 14.745], [1.637, 8.151, 11.897], [6.834, 4.902, 19.056], [2.459, 5.326, 15.085], [9.051, 1.089, 18.439], [10.462, 8.001, 16.369], [3.903, 4.64, 18.406]]}, "run_times": ["melt and quench of 2 cells with the learned potential PET-MAD, 64 runs (160 atoms): 1,930 to 5,071 s each on 4 vCPUs (AMD EPYC, Intel Xeon).", "r²SCAN relaxation, 128 runs (160 atoms): 90 to 915 s each on 16 vCPUs (AMD EPYC, Intel Xeon).", "HSE06 single point, 4 runs (160 atoms): 415 to 471 s each on 16 vCPUs (AMD EPYC)."]}